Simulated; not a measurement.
{"formula": "FeF3", "space_group": "R-3c", "property": "surface energy and band edges", "of": {"face": "(1 0 -1 4)", "termination": "F, with FeF at 1.61 Å beneath it as cut"}, "method": {"name": "r²SCAN+U (U = 2.5 eV on Fe) on a slab, with HSE06 for the band edges that are marked so", "program": "dft", "known_error": "Magnets with a gap are untested, and on ten faces of other crystals ionisation energies were on average 0.8 eV too low in r²SCAN and 0.4 eV off in HSE06, and up to 1.7 and 1.1 too low. No slab in those tests had a U."}, "notes": ["The slab was started in the crystal's magnetic order, and no other was tried at the face.", "The band edges are the crystal's own, and leave out the face's states in the gap.", "The moments are sizes, for each element's outermost atoms, however deep those lie. Each is within a sphere whose radius is about 0.4 of its atom's shortest bond, so a change in that bond at the face changes the value by that alone.", "The cut isn't flat, but goes round some atoms.", "The cut breaks 10.5 Fe–F (1.93 Å) bonds per nm², for the two new faces together.", "With a U, the d or f electrons at a face may have several states, and no other was sought.", "The slab is bare and stoichiometric. A learned potential (PET-OMat) chose its cut and starting positions, from which r²SCAN+U relaxed it, with its middle held. A reconstruction may have been missed.", "The remaining notes are on the crystal's structure and ground state.", "In our tests on five chlorides and bromides, the gap in r²SCAN with a U was up to 1.5 eV too narrow. We have tested no fluoride, whose gap may be several eV too narrow.", "r²SCAN+U can choose the wrong magnetic order, or give one to a crystal that really has none."], "caution": "Some of these results are doubtful; see the notes after them.", "structure": {"cell": {"a": 5.142, "c": 13.426}, "sites": [["Fe", "6b", 0, 0, 0], ["F", "18e", 0.3973, 0, 0.25]], "relaxed_in": "r²SCAN+U (U = 2.5 eV on Fe)", "starting_structure": "a measured one from the Crystallography Open Database", "slab": {"atoms": 48, "thickness_A": 16.1, "surface_cell": {"a": 5.14, "b": 7.44, "gamma": 90.0}}}, "values": {"surface_energy_J_per_m2": 0.83, "ionisation_energy_eV": 11.29, "electron_affinity_eV": 7.14, "ionisation_energy_hse06_eV": 12.29, "electron_affinity_hse06_eV": 6.84, "gap_at_face_eV": 3.07, "filled_surface_states_above_valence_top_eV": 1.08, "tensile_surface_stress_averaged_over_directions_N_per_m": -0.2, "outer_atoms_move_out_from_slab_middle_A": {"F": -0.12}, "moment_within_spheres_of_topmost_atoms_μB": {"Fe": 3.82}, "their_moment_within_spheres_in_the_crystal_μB": {"Fe": 4.08}}, "ground_state": {"method": "r²SCAN+U", "program": "dft", "energy_above_hull_meV_per_atom": 0, "magnetic_order": "antiferromagnetic"}, "notes_on_the_results": {"notes": ["Relaxing moves F atoms by up to 1.8 Å, so the values are of a face that has rearranged, and may no longer end as it was cut.", "Another cut of this face gives 0.83 J/m²."]}, "run_times": {"this_property": ["The learned potential PET-OMat, first guess at the structure, which DFT may not use (8 atoms): 7 s on 4 vCPUs (Intel Xeon).", "The learned potential PET-OMat, screening and relaxations of candidate slabs, 3 runs (at most 96 atoms): from 54 s (1 face) to 8.3 min (13 faces) on 16 vCPUs, summing to 10 min.", "r²SCAN+U relaxation in a fixed cell, 7 runs (spin-polarised, cell with vacuum): from 15 s (32 atoms, 9 k-points, 4 steps) to 56 s (48 atoms, 12 k-points, 5 steps) on 16 vCPUs (AMD EPYC), summing to 4.6 min.", "r²SCAN+U relaxation in a fixed cell (24 atoms, 12 k-points, spin-polarised, cell with vacuum, 6 steps): 4 s on one H100 GPU.", "r²SCAN+U single point, 11 runs (spin-polarised, cell with vacuum): from 10 s (24 atoms, 9 k-points) to 39 s (40 atoms, 16 k-points) on 16 vCPUs (AMD EPYC), summing to 4.0 min.", "r²SCAN+U single point, 4 runs (spin-polarised): from 7 s (8 atoms, 108 k-points) to 41 s (24 atoms, 16 k-points, cell with vacuum) on 4 vCPUs (Intel Xeon), summing to 72 s.", "r²SCAN+U single point with band energies, 4 runs (spin-polarised, cell with vacuum): from 58 s to 80 s (both of those: 48 atoms, 12 k-points, bands at 29 k-points) on 16 vCPUs (AMD EPYC), summing to 4.6 min.", "r²SCAN+U single point with band energies (8 atoms, 4×4×4 k-mesh, bands at 1 k-point, spin-polarised): 10 s on 4 vCPUs (AMD EPYC).", "HSE06 single point (8 atoms, 4×4×4 k-mesh, spin-polarised): 7 s on 16 vCPUs (AMD EPYC 9R45).", "HSE06 single point, 4 runs (spin-polarised, cell with vacuum): from 7.6 min (24 atoms, 9 k-points) to 13 min (32 atoms, 6 k-points) on 16 vCPUs (AMD EPYC), summing to 44 min.", "Together these used 18 vCPU-hours and 4 s of an H100.", "These runs were for 4 cuts of its faces together."]}}